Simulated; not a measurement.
{"formula": "Nb2Co2Ir", "space_group": "P4/mbm", "property": "plasma frequency and Fermi velocity", "method": {"name": "r²SCAN", "program": "The DFT code and BoltzTraP2 26.3.1", "known_error": "In our tests on 28 metals, its plasma frequencies missed the measured ones by 13% in the median and were mostly too high, most of all in the magnets Fe and FeSn, at 1.7 and 2.6 times the measured."}, "notes": ["BoltzTraP2 interpolated the bands from 648 irreducible k-points. The sums over the Fermi surface are at 300 K, without spin–orbit coupling. The plasma frequency is Drude's, unscreened. All electrons are taken to have one mean free path λ, which isn't calculated. Correlations that make electrons heavier are left out.", "These are the figures of the magnetic order that is given, and can change much with that order.", "The remaining notes are on the crystal's structure and ground state.", "r²SCAN puts the magnetic metals Cr, Fe and Co too low in energy beside many of their compounds, so one that has been made can seem unstable, most of all where that element is among its competing phases.", "r²SCAN can give a metal moments that are too large, or that the real one lacks, and can choose the wrong order."], "structure": {"cell": {"a": 6.762, "c": 3.086}, "sites": [["Nb", "4g", 0.1823, 0.6823, 0], ["Co", "4h", 0.3805, 0.8805, 0.5], ["Ir", "2b", 0, 0, 0.5]], "relaxed_in": "r²SCAN", "starting_structure": "a calculated one from the Alexandria database"}, "values": {"plasma_frequency_eV": 2.85, "rms_fermi_velocity_1e5_m_per_s": 3.17, "resistivity_times_mean_free_path_1e-16_ohm_m2": 21.3, "lowest_plasma_frequency_eV": 2.49, "highest_plasma_frequency_eV": 3.45, "resistivity_times_mean_free_path_along_best_axis_1e-16_ohm_m2": 15.5, "resistivity_times_mean_free_path_along_worst_axis_1e-16_ohm_m2": 26.1}, "ground_state": {"method": "r²SCAN", "program": "dft", "energy_above_hull_meV_per_atom": 54, "magnetic_order": "antiferromagnetic"}, "notes_on_the_results": {"notes": ["The plasma frequency is 2.49 eV in the ab plane and 3.45 along c, with a root mean square of 2.85. On their own k-mesh, these sums have 0.44 states per eV and atom at the Fermi level.", "The resistivity times λ is 26.1 × 10⁻¹⁶ Ω m² in the ab plane and 15.5 along c, with a harmonic mean of 21.3."]}, "run_times": {"this_property": ["r²SCAN single point with band energies, 6 runs (10 atoms, 648 k-points, spin-polarised): from 22 s (bands at 99 k-points) to 41 s (bands at 320 k-points) on 16 vCPUs (AMD EPYC), summing to 3.2 min.", "BoltzTraP2, band interpolation and Boltzmann transport, 3 runs (10 atoms, 14 bands): from 5 s (99 irreducible k-points) to 6 s (648 irreducible k-points) on 4 vCPUs (AMD EPYC), summing to 16 s.", "Together these used 53 vCPU-minutes."]}}